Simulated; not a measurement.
{"formula": "HfTiMn2", "space_group": "P4/mmm", "property": "electric field gradients and quadrupole couplings", "method": {"name": "r²SCAN", "program": "dft", "known_error": "In our tests on 74 crystals, none a known magnet or with a U, 83 quadrupole couplings lay typically 10% from the measured ones, but small ones can be far off, and in four salts with nearly degenerate d orbitals Fe's Mössbauer splittings were mostly 1.6 to 3 times too large."}, "notes": ["The gradients are for atoms at rest. Vzz is the tensor's principal value of largest size. A coupling is the size of eQVzz/h, for the isotope's tabulated quadrupole moment Q (Stone, IAEA, INDC(NDS)-0833, 2021).", "Spin–orbit coupling is left out, which can move the gradients at and beside Hf. In our tests it moved some heavy elements' by next to nothing, and Bi's in Bi₂Se₃ by over half.", "The gradients are those of the magnetic state, whose order, uneven filling of the orbitals or slight distortion can give a site a gradient or an asymmetry that the structure's symmetry forbids. Where it makes a site's atoms differ, the largest is given. An NQR line leaves out the hyperfine field of that order, which would split it.", "The remaining notes are on the crystal's structure and ground state.", "r²SCAN can give a metal moments that are too large, or that the real one lacks, and can choose the wrong order.", "r²SCAN's large moments on Mn made several metals' volumes over 5% too large in our tests."], "caution": "Some of these results are doubtful; see the notes after them.", "structure": {"cell": {"a": 3.193, "c": 6.416}, "sites": [["Hf", "1a", 0, 0, 0], ["Ti", "1b", 0, 0, 0.5], ["Mn", "2h", 0.5, 0.5, 0.2771]], "relaxed_in": "r²SCAN", "starting_structure": "a calculated one from the Alexandria database"}, "values": {"sites": {"Hf": {"Vzz_1e21_V_per_m2": -11.3, "asymmetry": 0.0, "isotope": "177Hf", "quadrupole_coupling_size_MHz": 917, "highest_NQR_line_MHz": 197}, "Ti": {"Vzz_1e21_V_per_m2": 1.32, "asymmetry": 0.0, "isotope": "49Ti", "quadrupole_coupling_size_MHz": 7.88, "highest_NQR_line_MHz": 1.69}, "Mn": {"Vzz_1e21_V_per_m2": 0.06, "asymmetry": 0.0, "Vzz_axis": "along c (towards a neighbouring Mn)", "isotope": "55Mn", "quadrupole_coupling_size_MHz": 0.48, "highest_NQR_line_MHz": 0.144}}}, "ground_state": {"method": "r²SCAN", "program": "dft", "energy_above_hull_meV_per_atom": 78, "magnetic_order": "ferrimagnetic"}, "notes_on_the_results": {"notes": ["At Mn, a coarser mesh of k-points changes the gradient by 30%.", "By Löwdin's projections, Mn's d orbitals hold 5.75 electrons, and dxy + dx²−y² − (dxz + dyz)/2 − dz² is +0.03, with z along the axis of Vzz. These counts move charge from anions to cations, so they compare only between sites with like neighbours, and to about 0.03 electron. A positive imbalance makes Vzz more positive, but uneven p orbitals, which aren't counted, often outweigh it.", "At Hf and Ti, a coarser mesh of k-points may change the gradient by up to a quarter, or by 0.04 × 10²¹ V/m² where it is small."]}, "run_times": {"this_property": ["r²SCAN single point with electric field gradients, 2 runs (4 atoms, spin-polarised): 66 s (15,000 k-points) and 70 s (5,832 k-points) on 16 vCPUs (AMD EPYC).", "r²SCAN single point (4 atoms, 3,468 k-points, spin-polarised): 84 s on 4 vCPUs (AMD EPYC).", "Together these used 42 vCPU-minutes."]}}